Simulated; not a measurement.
{"formula": "ZnFe2O4", "space_group": "Fd-3m", "property": "relaxed structure and ground state", "method": {"name": "r²SCAN", "program": "VASP 6.6.1", "in_general": "The crystal is relaxed with density functional theory in VASP, a plane-wave PAW code, using r²SCAN, a meta-GGA functional, with spin. DFT starts from a learned potential's guess (PET-MAD or PET-OMat) where that lies near the starting structure, and from the starting structure too where the guess goes far. A few collinear magnetic orders are tried wherever a moment survives, and the relaxation keeps the starting symmetry unless such an order lowers it. All this is at 0 K, for perfectly ordered crystals, without zero-point energy, spin–orbit coupling, a Hubbard U or long-range dispersion forces. VASP gives the energies, forces and stresses, and our own optimiser moves the atoms and the cell, with the stress corrected for the finite cutoff."}, "values": {"volume_Å3_per_atom": 10.67, "density_g_per_cm3": 5.36, "formation_energy_eV_per_atom": -1.652, "cohesive_energy_eV_per_atom": 4.8, "band_gap_eV": 1.32, "least_direct_gap_eV": 1.32, "magnetic_order": "antiferromagnetic", "net_spin_moment_μB_per_formula_unit": 0.0, "largest_atomic_spin_moment_μB": 3.9}, "structure": {"origin_choice": 2, "cell": {"a": 8.423}, "sites": [["Zn", "8a", 0.125, 0.125, 0.125], ["Fe", "16d", 0.5, 0.5, 0.5], ["O", "32e", 0.2604, 0.2604, 0.2604]], "relaxed_in": "r²SCAN", "starting_structure": "a measured one from the Crystallography Open Database", "before_relaxation": {"space_group": "Fd-3m", "origin_choice": 2, "cell": {"a": 8.441}, "sites": [["Zn", "8a", 0.125, 0.125, 0.125], ["Fe", "16d", 0.5, 0.5, 0.5], ["O", "32e", 0.2605, 0.2605, 0.2605]]}}, "measured": ["Measured at an unlisted temperature: a = 8.441 Å (Levy et al., Physics and Chemistry of Minerals, 2000; COD 9006893). The relaxed volume is 0.6% smaller. In the measured cell, the relaxed fractional coordinates put every atom within 0.01 Å of its measured place."], "notes_on_the_results": {"notes": ["Relaxed ZnFe₂O₄: space group Fd-3m, 14 atoms in the primitive cell, 10.67 Å³ per atom, 5.36 g/cm³", "Neighbours: Zn has 4 O at 1.97 Å [ZnO₄ tetrahedron]. Fe has 6 O at 2.02 Å [FeO₆ octahedron, angles 85 to 95°]. O has 1 Zn at 1.97 Å and 3 Fe at 2.02 Å. The shortest Fe–Fe distance is 2.98 Å, Zn–Fe 3.49 Å and Zn–Zn 3.65 Å.", "Formation energy: −1.652 eV per atom, from hcp Zn (space group P6_3/mmc), ferromagnetic bcc Fe (space group Im-3m) and O₂ molecules.", "Cohesive energy: 4.80 eV per atom, from free atoms. The elements' own are Zn 1.46, Fe 4.66, O 2.81.", "Magnetism: antiferromagnetic, with no net moment. Spins are opposed in 2/3 of the Fe–Fe pairs at 2.98 Å. The spins form (210) layers 0.9 Å apart, two up and two down. The moments within atomic spheres, whose radii are about 0.4 of each atom's shortest bond and so grow with it, are Fe ±3.90, O ±0.10 μB.", "This is the lowest state found from six collinear starts. On the structure relaxed from parallel spins, rougher runs with fewer k-points give the states these energies in meV per Fe, by the share of Fe–Fe pairs that are opposed: this order (2/3 at 2.98 Å and 1/3 at 5.17 Å), −31; 1/3 at 2.98 Å and 2/3 at 5.17 Å, −26; 2/3 at 2.98 Å and 2/3 at 5.17 Å, −19.5; half at 2.98 Å and half at 5.17 Å, −14.9; parallel, 0. With each relaxed and with the full k-points, this state lies 35 meV per Fe below parallel spins. The list leaves out the state without moments, which lies at +1488.", "This order strains the crystal by up to 0.4%, which is averaged out in the structure above.", "Band gap (r²SCAN): 1.32 eV, direct. That is in the zone of the magnetic cell, which is twice as large as the crystal's primitive cell and folds its bands."]}, "run_times": {"this_calculation": ["VASP, r²SCAN single point, 10 runs: from 2.0 min (14 atoms, 4×4×4 k-mesh, light settings) to 24 min (28 atoms, 32 k-points, spin-polarised, light settings) on 4 vCPUs (AMD EPYC), summing to 1.7 h.", "VASP, r²SCAN single point (28 atoms, 64 k-points, spin-polarised): 17 min on 16 vCPUs (AMD EPYC).", "The learned potential PET-OMat, finite-difference Hessian to precondition DFT's relaxation, 4 runs: from 9 s to 12 s (both of those: 14 atoms) on 4 vCPUs, summing to 42 s.", "VASP, r²SCAN relaxation, 3 runs: from 2.4 min (14 atoms, 6×6×6 k-mesh, 1 step) to 13 min (28 atoms, 3×3×3 k-mesh, spin-polarised, 3 steps) on 16 vCPUs, summing to 19 min.", "VASP, r²SCAN relaxation (14 atoms, 4×4×4 k-mesh, 5 steps): 14 min on 4 vCPUs (AMD EPYC).", "VASP, r²SCAN single point with band energies (28 atoms, 64 k-points, bands at 78 k-points, spin-polarised): 82 min on 16 vCPUs (AMD EPYC).", "Together these used 39 vCPU-hours."]}}